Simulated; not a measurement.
{"formula": "Ra3Yb2O5Te", "space_group": "P4/mmm", "property": "orbital make-up of the electronic states", "method": {"name": "r²SCAN, with Löwdin's projections of the states", "program": "our DFT code", "known_error": "In our tests on 61 crystals, our DFT code and VASP agreed within 0.05 eV on a centre and 1 point on a share nine times in ten, but another choice of orbitals often changes a share by 10 to 60% of itself, and typically moves a centre by 0.1 eV, or by 0.3 for an early metal's d and 0.7 for a metal's p."}, "notes": ["Our DFT code projects the states on free atoms' orbitals, made orthogonal by Löwdin's method, and our own script averages over energy, so counts and shares are approximate.", "A shell's centre is the mean energy of the middle 80% of its filled states, over all its element's atoms, and its marks are the means around their 10% and 90% points. Its count includes its share of the bonds, so a formally empty shell has one too.", "What a shell has below the lowest energy that is counted, as in the 2s bands of N, O and F, is left out, so its count can be short.", "Energies are from the valence-band top, and states are counted down to −12 eV, or −17 for Te 5s. A shell may have gaps between its marks, so its centre is a mean and needn't be a level. Weight in a distant band can pull a mark far out, and the centre too.", "The shares of the highest filled and the lowest empty state are means over any states that are degenerate with them. Those within 0.3 eV can differ, since a flatter band nearby can outweigh that state.", "The rest of the states lies in shells that aren't named, such as most elements' outer s, or in no orbital, as between the atoms. Most metals' empty p shells aren't projected on, so their neighbours' counts and shares take in part of that weight.", "The empty d shell of Ra is projected on for the shares, and not for the counts.", "The d shells of Ra and Yb are wide enough to take in part of the neighbours' states, so their weight in the filled states can be too high.", "These states are calculated without spin–orbit coupling, which would split Te 5p and Yb 4f, and could mix or swap the make-up of the band edges.", "The remaining notes are on the crystal's structure and ground state.", "r²SCAN binds trivalent Yb too weakly, by about 0.6 eV for each Yb atom beyond its usual error, and divalent YbCl₂ by 0.4, in our tests against measurement. It also puts Yb's filled 4f levels too high, which narrows the gap of a compound of divalent Yb or closes it.", "The ground state leaves out spin–orbit coupling, which may narrow or close its gap.", "Beside the open 4f shell of trivalent Ce, Eu or Yb, the gap in r²SCAN usually opens at the 4f levels, and was 4 to 8 times too narrow in our tests on five oxides.", "r²SCAN can choose the wrong magnetic order, or give one to a crystal that really has none."], "caution": "The crystal's structure or ground state is in some doubt; see the notes after the results.", "values": {"filled_shells": {"Yb 5d": {"electrons_per_atom": 1.5, "centre_eV": -3.47, "lower_mark_eV": -9.3, "upper_mark_eV": -1.8}, "Yb 4f": {"electrons_per_atom": 13.1, "centre_eV": -1.98, "lower_mark_eV": -3.2, "upper_mark_eV": -1.0}, "O 2p": {"electrons_per_atom": 5.1, "centre_eV": -2.61, "lower_mark_eV": -3.7, "upper_mark_eV": -1.4}, "Te 5s": {"electrons_per_atom": 1.8, "centre_eV": -9.42, "lower_mark_eV": -11.1, "upper_mark_eV": -9.0}, "Te 5p": {"electrons_per_atom": 5.3, "centre_eV": -1.02, "lower_mark_eV": -2.1, "upper_mark_eV": -0.2}}, "shares_within_0.3_eV_of_the_valence_band_top_percent": {"Te 5p": 78, "Ra 6d": 10, "O 2p": 4, "Yb 4f": 4, "the rest": 3}, "shares_within_0.3_eV_of_the_conduction_band_bottom_percent": {"Yb 4f": 88, "O 2p": 8, "Te 5p": 1, "Yb 5d": 1, "the rest": 1}, "shares_of_the_highest_filled_state_percent": {"Te 5p": 81, "Ra 6d": 7, "O 2p": 5, "Yb 4f": 4, "the rest": 3}, "shares_of_the_lowest_empty_state_percent": {"Yb 4f": 92, "O 2p": 5, "Ra 6d": 1, "Te 5p": 1, "the rest": 1}}, "structure": {"cell": {"a": 4.414, "c": 12.19}, "sites": [["Ra", "1a", 0, 0, 0], ["Ra", "2g", 0, 0, 0.3351], ["Yb", "2h", 0.5, 0.5, 0.1713], ["O", "1c", 0.5, 0.5, 0], ["O", "4i", 0, 0.5, 0.193], ["Te", "1d", 0.5, 0.5, 0.5]], "relaxed_in": "r²SCAN", "starting_structure": "a calculated one, made by putting other elements into a structure from the Materials Project or the Crystallography Open Database, with its cell estimated from like compounds, by learned potentials and a fit to DFT's volumes"}, "ground_state": {"method": "r²SCAN", "program": "our DFT code", "energy_above_hull_meV_per_atom": null, "magnetic_order": "antiferromagnetic", "kind_of_order_is_decided_in_this_method": false}, "notes_on_the_results": {"notes": ["The remaining notes are on the crystal's structure and ground state.", "The magnetic order is undecided, since the lowest states are too close to rank with confidence.", "The magnetic order is in doubt, since the runs that ranked the orders may have filled the orbitals differently.", "The f electrons can settle in several states here, and a plain start needn't reach the lowest. So after a first relaxation and search of the magnetic orders, our DFT code searched for it, on coarse settings and with no symmetry imposed. The r²SCAN structure and order were then found again, starting from that search's orbitals, which may have less symmetry than the structure that is given. A lower state may still exist, as in a larger cell. The crystal isn't compared with competing phases, since their orbitals weren't searched in that way. The ground state wasn't run with spin–orbit coupling, since such a run can't be started from chosen orbitals here."]}, "run_times": {"this_property": ["Our DFT code, r²SCAN single point with density of states, 2 runs (22 atoms, 75 k-points, 405-point k-mesh for the density of states, spin-polarised): 46 to 56 min each on 16 vCPUs (Intel Xeon).", "Of these, the runs added for the analysis of the shells (methods run: r²SCAN) used 12 vCPU-hours.", "A calculation may also rest on runs that weren't added for it."]}}